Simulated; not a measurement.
{"material": "amorphous Sn₇₈Al₂₂ oxide", "family": "amorphous oxide semiconductors", "design": {"base": "Sn", "second": "Al", "second_percent": 22, "third": null, "third_percent": 0, "fourth": null, "fourth_percent": 0}, "nominal_atomic_percent": {"Al": 7.61, "O": 65.4, "Sn": 26.99}, "method": "One cell of this glass, which learned potentials quenched from the melt and DFT then relaxed. One cell's values scatter about the glass's. Springs kept the hot anions from pairing. So fast a quench leaves more disorder than a real glass has, and the composition may really crystallise or unmix. VASP then calculated the cells in r²SCAN+rVV10 at one k-point, without spin. A cell counts as relaxed if no force is over 0.15 eV/Å. A learned potential proposes how the ions follow a strain or a field, and directions in which it slides are pinned. That can leave one cell's modulus a fifth too high. The moduli are Voigt's averages, an upper bound. Neighbours are counted within 1.32 times the cation's usual distance to its three nearest anions, and their means are over the cations. The mean bond length averages each kind of bond's median. The formation energy is from the elements' crystals and molecules, whose runs had their own cutoff and k-meshes, with no correction. The electrons' responses are plain r²SCAN's. ε∞ is from our DFT code, by perturbation theory on a 3×3×3 mesh, with the cells as VASP had relaxed them. The ions' part of κ is VASP's, with Born charges from a finite field at one k-point. The spectrum is VASP's, of independent electrons on a 3×3×3 mesh, with the empty bands raised by HSE06's shift. Tauc's line is fitted where α is 30,000 to 200,000 per cm, and no gap is given where it ends well below the cells' lowest transitions. The index is at 633 nm, from our DFT code's ε∞, with that spectrum's dispersion.", "check_against_measurements": {"summary": "Against measurements on dense films and bulk glasses of oxides and oxynitrides, this method's mean error, and its root-mean-square error in a change, were: density 1% low and 5% (45 cases); Young's modulus 18% low and 21% (29 cases); index 1% high and 3% (34 cases); dielectric constant κ 3% low and 37% (76 cases); Tauc gap 13% low and 23% (31 cases, and 1 with no value). Over amorphous materials of all sorts, they were 1% high and 2% for 50 bond lengths, and 1% high and 13% for 53 coordination numbers. No formation energy or thermal conductivity was compared. Those cases had ε∞ from VASP's finite field at one k-point, so the index and κ with our DFT code's ε∞ haven't been compared with measurements.", "properties": {"density": {"bar": "met", "least_change_taken_as_resolved": "12%"}, "Young's modulus": {"bar": "missed, with an error in a change of 21% (23% among films), against a bar of 11% and 64% for predicting no change", "least_change_taken_as_resolved": "26%"}, "refractive index": {"bar": "missed, with an error in a change of 4.1% among films, against a bar of 3.5% and 19% for predicting no change", "least_change_taken_as_resolved": "7%"}, "dielectric constant κ": {"bar": "missed, with an error in a change of 37% (45% among films), against a bar of 15% and 90% for predicting no change", "least_change_taken_as_resolved": "57%"}, "mean bond length": {"bar": "missed, with an error in a change of 2.7% among films, against a bar of 2% and 22% for predicting no change", "least_change_taken_as_resolved": "4%"}, "mean coordination number": {"bar": "missed, with an error in a change of 13% (15% among films), against a bar of 10% and 69% for predicting no change", "least_change_taken_as_resolved": "17%"}}}, "atoms_in_the_cell": {"Al": 8, "O": 66, "Sn": 27}, "density_g_per_cm3": 5.969, "youngs_modulus_gpa": 127.705, "mean_coordination": 5.657, "mean_bond_length_angstrom": 2.024, "formation_energy_ev_per_atom": -2.025, "static_dielectric_constant": 15.708, "refractive_index": 2.049, "tauc_gap_ev": 2.641, "bulk_modulus_gpa": 116.613, "shear_modulus_gpa": 48.466, "electronic_dielectric_constant": 4.02, "hse06_gap_between_levels_at_gamma_ev": 2.453, "failures": [], "structure_from_the_learned_potential": {"cubic_cell_side_angstrom": 10.788, "positions_angstrom": {"Al": [[10.775, 4.735, 3.574], [6.24, 6.904, 7.075], [5.718, 4.367, 4.36], [5.848, 6.038, 9.989], [7.009, 8.857, 1.557], [2.162, 9.106, 8.167], [2.785, 3.515, 3.402], [5.352, 3.833, 1.542]], "O": [[9.181, 4.159, 10.036], [9.312, 10.536, 5.78], [1.746, 8.792, 4.179], [4.519, 9.649, 4.355], [9.933, 7.179, 8.774], [0.814, 0.465, 1.491], [3.635, 6.843, 5.62], [5.828, 3.888, 6.046], [7.281, 8.399, 3.73], [8.782, 2.103, 6.195], [8.848, 9.815, 8.448], [7.191, 4.085, 1.342], [8.844, 1.18, 3.632], [4.26, 10.424, 10.652], [6.766, 9.295, 10.63], [0.799, 5.049, 8.516], [3.47, 0.189, 2.162], [1.679, 10.112, 9.481], [0.964, 9.112, 6.98], [6.313, 4.355, 9.439], [2.044, 3.214, 1.815], [6.212, 6.047, 4.143], [0.99, 2.817, 10.28], [2.912, 2.069, 4.397], [4.9, 5.372, 0.706], [6.13, 10.512, 8.015], [5.004, 5.871, 7.805], [4.46, 4.127, 3.162], [4.642, 7.434, 10.114], [0.739, 2.305, 6.86], [7.63, 5.973, 6.425], [1.745, 4.76, 4.043], [9.78, 9.292, 3.526], [2.215, 5.718, 0.381], [9.403, 4.368, 7.419], [10.345, 6.694, 0.52], [8.617, 6.571, 2.499], [7.494, 6.584, 10.642], [6.783, 10.479, 2.304], [6.616, 1.338, 10.548], [2.056, 8.325, 0.951], [4.357, 2.728, 0.52], [5.904, 8.191, 5.951], [3.286, 4.094, 6.411], [1.182, 6.307, 6.238], [9.523, 7.659, 5.698], [8.815, 8.808, 0.938], [3.536, 6.852, 3.049], [2.236, 7.33, 8.652], [10.085, 4.302, 1.946], [3.392, 4.404, 8.987], [3.227, 0.189, 6.054], [9.044, 2.014, 0.997], [6.987, 2.52, 7.875], [4.117, 1.902, 7.855], [9.553, 5.096, 4.891], [0.35, 6.625, 3.29], [5.93, 2.215, 2.441], [0.891, 0.28, 4.7], [6.746, 0.221, 5.616], [6.697, 7.711, 8.552], [0.079, 2.849, 3.666], [3.931, 9.144, 7.845], [7.396, 3.707, 4.138], [5.44, 8.042, 1.949], [9.241, 1.745, 8.862]], "Sn": [[7.898, 2.536, 2.543], [5.284, 9.219, 9.347], [2.737, 2.154, 6.46], [3.73, 7.071, 1.08], [2.778, 10.705, 4.048], [7.715, 2.764, 9.865], [8.002, 0.534, 7.461], [5.065, 3.635, 7.965], [5.05, 10.071, 6.341], [5.142, 7.762, 4.01], [8.191, 6.626, 4.465], [0.057, 9.248, 5.315], [7.905, 10.282, 4.121], [0.875, 6.564, 9.874], [2.056, 6.76, 4.397], [7.856, 3.831, 6.237], [0.189, 2.36, 1.474], [5.325, 0.78, 1.171], [2.27, 10.299, 0.533], [10.325, 1.619, 5.11], [8.747, 5.354, 0.833], [8.363, 8.348, 9.655], [10.614, 3.212, 8.624], [2.931, 5.844, 7.346], [10.178, 7.937, 2.121], [10.125, 6.183, 6.979], [2.753, 3.79, 10.75]]}}, "structure_relaxed_by_dft": {"cubic_cell_side_angstrom": 10.759, "positions_angstrom": {"Al": [[10.722, 4.695, 3.537], [6.208, 6.928, 7.065], [5.659, 4.348, 4.394], [5.905, 6.054, 9.892], [6.969, 8.852, 1.62], [2.156, 9.022, 8.066], [2.783, 3.48, 3.352], [5.357, 3.822, 1.518]], "O": [[9.166, 4.17, 9.999], [9.25, 10.549, 5.838], [1.691, 8.77, 4.144], [4.487, 9.661, 4.357], [10.002, 7.35, 8.944], [0.777, 0.408, 1.427], [3.613, 6.865, 5.603], [5.969, 3.877, 6.083], [7.241, 8.407, 3.76], [8.766, 2.213, 6.224], [8.795, 9.833, 8.471], [7.202, 4.016, 1.268], [8.798, 1.191, 3.665], [4.186, 10.44, 10.544], [6.684, 9.274, 10.662], [0.8, 5.168, 8.678], [3.409, 0.088, 2.115], [1.614, 10.023, 9.364], [0.905, 8.727, 6.925], [6.357, 4.353, 9.39], [2.073, 3.101, 1.771], [6.151, 6.037, 4.159], [0.985, 2.779, 10.214], [2.924, 2.021, 4.336], [4.991, 5.364, 0.68], [6.116, 10.443, 8.008], [5.005, 5.86, 7.807], [4.442, 4.128, 3.135], [4.64, 7.409, 10.086], [0.761, 2.39, 6.824], [7.573, 6.043, 6.374], [1.734, 4.745, 3.928], [9.688, 9.293, 3.559], [2.318, 5.637, 0.426], [9.461, 4.565, 7.361], [10.371, 6.676, 0.628], [8.529, 6.569, 2.496], [7.524, 6.585, 10.617], [6.725, 10.477, 2.35], [6.641, 1.292, 10.602], [2.045, 8.204, 0.739], [4.369, 2.721, 0.463], [5.867, 8.239, 5.973], [3.375, 4.082, 6.244], [1.215, 6.046, 6.212], [9.542, 7.6, 5.705], [8.76, 8.831, 0.985], [3.462, 6.897, 3.04], [2.302, 7.278, 8.602], [10.108, 4.283, 1.892], [3.376, 4.241, 8.853], [3.09, 0.147, 6.064], [9.023, 1.972, 0.992], [6.964, 2.377, 7.998], [4.205, 1.832, 7.676], [9.396, 4.998, 4.738], [0.258, 6.615, 3.371], [5.858, 2.197, 2.422], [0.842, 0.284, 4.713], [6.669, 0.321, 5.621], [6.683, 7.655, 8.579], [0.09, 2.817, 3.637], [3.907, 9.116, 7.794], [7.298, 3.674, 4.047], [5.425, 8.012, 2.002], [9.293, 1.784, 8.843]], "Sn": [[7.83, 2.473, 2.514], [5.245, 9.187, 9.316], [2.742, 2.171, 6.397], [3.817, 6.995, 1.099], [2.728, 10.652, 4.022], [7.738, 2.728, 9.905], [7.957, 0.598, 7.501], [5.177, 3.545, 7.938], [4.992, 10.13, 6.349], [5.07, 7.745, 4.073], [8.148, 6.658, 4.47], [0.007, 9.251, 5.304], [7.816, 10.298, 4.165], [1.041, 6.735, 10.045], [2.007, 6.723, 4.403], [8.017, 4.01, 6.042], [0.192, 2.328, 1.444], [5.258, 0.762, 1.156], [2.219, 10.239, 0.442], [10.28, 1.659, 5.13], [8.749, 5.343, 0.832], [8.323, 8.39, 9.703], [10.567, 3.331, 8.598], [2.98, 5.762, 7.325], [10.082, 7.924, 2.174], [10.298, 6.413, 7.195], [2.737, 3.726, 10.664]]}}, "run_times": ["melt and quench on the learned potential PET-MAD-S 1.6, 6 runs (101 to 104 atoms): 5,962 to 11,098 s each on 4 vCPUs (AMD EPYC).", "r²SCAN response to a field in our DFT code, 4 runs (101 to 104 atoms): 27 to 30 s each on one H100."]}